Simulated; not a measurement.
{"formula": "NpO2Br", "space_group": "P2_1/m", "property": "Mössbauer parameters", "of": {"nucleus": "237Np"}, "method": {"name": "r²SCAN+rVV10", "program": "dft", "known_error": "In our tests its isomer shifts missed 6 measured ones by 6 mm/s on average, of a range of 92."}, "notes": ["The parameters are for atoms at rest. They are calculated with harder PAW data than usual. Velocities are for the γ ray of 59.54 keV. The coupling is eQVzz, for the ground level's tabulated quadrupole moment Q of +3886 mb (Stone, IAEA, INDC(NDS)-0833, 2021).", "The isomer shift is against NpAl₂, from the density at the nucleus by a straight line that is fitted to the measured shifts of 6 sites. So few sites, of which only one is in a metal, make the known error itself unsure. The one of Np(VI) was missed by 16 mm/s when it was left out of the fit. We haven't compared this nucleus's calculated couplings with measured ones.", "Spin–orbit coupling is left out, which can move the gradients at and beside Np. In our tests it moved some heavy elements' by next to nothing, and Bi's in Bi₂Se₃ by over half.", "The gradients are those of the magnetic state, whose order, uneven filling of the orbitals or slight distortion can give a site a gradient or an asymmetry that the structure's symmetry forbids.", "The remaining notes are on the crystal's structure and ground state.", "A partly filled 5f shell has several states in r²SCAN, and a calculation can end in one that is up to 0.1 eV per atom above the lowest, with another gap and another ranking of the magnetic orders. An order of the 5f electrons can distort a crystal far more here than it really does: in our tests it strained a cubic one by 3.5%.", "The ground state's moments on neptunium are the spins alone, without the orbital moments that spin–orbit coupling brings. The real moments on neptunium, and their order, may be quite different, or they may vanish.", "r²SCAN puts the filled 5f levels of neptunium too high and the empty ones too low, so the real gap may be much wider than r²SCAN's, as it was by 1.5 to 2 eV in our tests of three dioxides.", "With spin–orbit coupling a gap in r²SCAN+rVV10 is usually too narrow, so it needn't be nearer the real one than the gap without.", "r²SCAN+rVV10 can choose the wrong magnetic order, or give one to a crystal that really has none."], "structure": {"cell": {"a": 4.085, "b": 3.947, "c": 10.267, "beta": 101.03}, "sites": [["Np", "2e", 0.0485, 0.25, 0.1566], ["O", "2e", 0.0005, 0.25, 0.9271], ["O", "2e", 0.5545, 0.25, 0.1582], ["Br", "2e", 0.81, 0.25, 0.629]], "relaxed_in": "r²SCAN+rVV10", "starting_structure": "a guess, made by putting other elements into another crystal's structure, and relaxing or resizing it with learned potentials"}, "values": {"sites": {"Np": {"isomer_shift_mm_per_s": -32, "quadrupole_coupling_mm_per_s": null}}}, "ground_state": {"method": "r²SCAN+rVV10", "program": "dft", "energy_above_hull_meV_per_atom": 60, "magnetic_order": "antiferromagnetic"}, "notes_on_the_results": {"notes": ["At Np the calculation gives a quadrupole coupling eQVzz of +49.46 mm/s, from Vzz = +25.3 at 82° to its shortest bond (to O) and η = 0.69, with Vzz in 10²¹ V/m².", "No quadrupole coupling is given as a value, since the f shell may be partly filled, and this calculation can't be relied on for which of its orbitals are filled.", "No hyperfine field is given, since at Np it usually comes mostly from the 5f electrons' orbital moment, which needs spin–orbit coupling.", "The remaining notes are on the crystal's structure and ground state.", "The crystal's relaxation began in space group Cmcm with 8 atoms in the primitive cell, and didn't keep that symmetry."]}, "run_times": {"this_property": ["r²SCAN+rVV10 single point with electric field gradients (16 atoms, 147 k-points, spin-polarised, 800 eV cutoff): 8.7 min on 16 vCPUs (Intel Xeon)."]}}